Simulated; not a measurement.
{"formula": "NaMn2VF8", "space_group": "Cmmm", "property": "magnetic ordering temperature, exchange couplings and magnons", "method": {"name": "r²SCAN+U (U = 1.7 eV on Mn and 1 eV on V) fit to collinear orders' energies, with a classical Monte Carlo", "program": "The DFT code and UppASD 6.0.2", "known_error": "On oxides and fluorides with a U it was mostly too low, and came within a quarter of the measured ordering temperature for 7 of 9 in our first test but only 1 of 11 in a second, where it gave 0.1 to 2 times the measured one, and it was far too high for a ferromagnetic iodide."}, "notes": ["The couplings are from the energies of collinear orders, with the relaxed crystal held. 23 runs were made, in cells of up to 24 atoms. The k-meshes have 32 to 72 points.", "The magnons are from linear spin-wave theory without anisotropy.", "The Curie–Weiss temperature is much rougher than an ordering temperature, and can have the wrong sign where couplings compete.", "A coupling's neighbours are the number of such pairs that an atom of its first site has, on average.", "With a U the couplings and magnons may still be too strong. Classical spins order too low, which can hide that in the temperature.", "The remaining notes are on the crystal's structure and ground state.", "In our tests on five chlorides and bromides, the gap in r²SCAN with a U was up to 1.5 eV too narrow. We have tested no fluoride, whose gap may be several eV too narrow.", "r²SCAN+U can choose the wrong magnetic order, or give one to a crystal that really has none."], "values": {"neel_temperature_K": 31, "mean_field_temperature_K": 49, "curie_weiss_temperature_K": 19, "model_keeps_the_order": true, "magnon_bandwidth_meV": 20, "fastest_magnon_speed_km_per_s": 1.1, "slowest_magnon_speed_km_per_s": 0.63, "mean_spins_with_what_they_induce_μB": {"Mn": 5.0, "V": 2.0}, "chief_couplings": [{"pair": "Mn–Mn", "distance_Å": 3.26, "neighbours": 1, "spins": "parallel", "J_meV": 1.65}, {"pair": "Mn–Mn", "distance_Å": 3.31, "neighbours": 1, "spins": "parallel", "J_meV": 0.24}, {"pair": "Mn–Mn", "distance_Å": 5.88, "neighbours": 4, "spins": "opposed", "J_meV": 0.04}, {"pair": "Mn–Mn", "distance_Å": 6.58, "neighbours": 2, "spins": "parallel", "J_meV": -0.12}, {"pair": "Mn–V", "distance_Å": 3.82, "neighbours": 2, "spins": "parallel", "J_meV": 3.24}, {"pair": "Mn–V", "distance_Å": 3.82, "neighbours": 2, "spins": "opposed", "J_meV": -1.04}, {"pair": "Mn–V", "distance_Å": 6.0, "neighbours": 2, "spins": "opposed", "J_meV": 0.03}, {"pair": "V–V", "distance_Å": 6.58, "neighbours": 2, "spins": "parallel", "J_meV": 0.23}, {"pair": "V–V", "distance_Å": 6.87, "neighbours": 2, "spins": "parallel", "J_meV": -0.23}]}, "structure": {"cell": {"a": 6.868, "b": 6.886, "c": 6.575}, "sites": [["Na", "2a", 0, 0, 0], ["Mn", "4l", 0, 0.5, 0.248], ["V", "2d", 0, 0, 0.5], ["F", "4i", 0, 0.3134, 0], ["F", "4j", 0, 0.2942, 0.5], ["F", "8o", 0.1927, 0, 0.2881]], "relaxed_in": "r²SCAN+U (U = 1.7 eV on Mn and 1 eV on V)", "starting_structure": "a calculated one from the Alexandria database"}, "ground_state": {"method": "r²SCAN+U", "program": "dft", "energy_above_hull_meV_per_atom": 11, "magnetic_order": "antiferromagnetic"}, "notes_on_the_results": {"notes": ["They are fitted to E = −Σ J e·e over pairs of unit vectors, so a positive J favours parallel spins. There are 14 couplings, out to 6.9 Å, which take in those of longer bonds. Of the couplings, 5 are too small to tell from none, and taken as none. The fit misses the energies by 0.06 meV per spin, where those energies span 13 meV per spin.", "All of one atom's couplings add up to: Mn +10.00, V +17.0 meV. In such a sum each counts as positive where it favours this order. In the model, parallel spins lie 2.6 meV per spin above this order, with the structure held.", "In the model this order is stable against every small turn, so no spiral, canting or other order lies lower.", "With the same couplings, quantum spins that all had one S would have mean-field and Curie–Weiss temperatures (S + 1)/S times as large as these classical ones. But the model's moments differ in size, and if the real spins do too, no such factor holds."]}, "run_times": {"this_property": ["r²SCAN+U single point, 19 runs (spin-polarised): from 14 s (12 atoms, 72 k-points) to 44 s (24 atoms, 36 k-points) on 4 vCPUs (Intel Xeon), summing to 9.4 min.", "r²SCAN+U single point, 4 runs (24 atoms, spin-polarised): from 10 s (32 k-points) to 21 s (36 k-points) on 16 vCPUs (Intel Xeon), summing to 62 s.", "UppASD, classical Heisenberg Monte Carlo temperature scan with the model's ground state and spin waves (6 spins and 44 couplings per cell, supercells of some thousands of spins): 13 s on 16 vCPUs (Intel Xeon).", "Together these used 58 vCPU-minutes."]}}